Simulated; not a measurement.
{"formula": "BaTi2As2O", "space_group": "P4/mmm", "property": "a calculation that gave no result", "of": {"calculation": "magnetocrystalline anisotropy", "settings": {"functional": "r2SCAN", "self-consistent": false}}, "method": {"name": "magnetocrystalline anisotropy, for the crystal as relaxed in r²SCAN", "program": "dft"}, "caution": "The crystal's structure or ground state is in some doubt; see the notes after the results.", "structure": {"cell": {"a": 4.044, "c": 7.401}, "sites": [["Ba", "1a", 0, 0, 0], ["Ti", "2e", 0, 0.5, 0.5], ["As", "2h", 0.5, 0.5, 0.2594], ["O", "1b", 0, 0, 0.5]], "relaxed_in": "r²SCAN", "starting_structure": "a calculated one from the Materials Project"}, "ground_state": {"method": "r²SCAN", "program": "dft", "energy_above_hull_meV_per_atom": 0, "magnetic_order": "antiferromagnetic"}, "notes_on_the_results": {"notes": ["The anisotropy is not settled, since the spins' response to spin–orbit coupling could not be solved.", "The remaining notes are on the crystal's structure and ground state.", "DFT often gives a metal weak moments that the real one lacks, so this one's may not be real.", "In its magnetic order, a distortion shifts atoms by up to 0.02 Å, which is averaged out in the structure that is given."]}, "run_times": {"this_calculation": ["r²SCAN single point with force-theorem magnetic anisotropy, stopped by an error (24 atoms, 5×5×5 k-mesh, spin-polarised): 1.7 min on 16 vCPUs (Intel Xeon)."]}}